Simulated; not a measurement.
{"formula": "TlBi(CO3)2", "space_group": "C2/c", "property": "spin–orbit splittings at the band edges", "method": {"name": "r²SCAN with spin–orbit coupling", "program": "dft", "known_error": "In our tests on 11 semiconductors with no atom heavier than tellurium, r²SCAN's split-off energies were typically 5% under the measured ones (in Carrier and Wei, arXiv:cond-mat/0403409), while its gaps are usually too narrow, and its spin splittings have had only one test against measurement (Sakano et al., arXiv:1205.3005)."}, "notes": ["The bands, and so the gap, were made self-consistent with spin–orbit coupling, with no atom moved.", "The crystal has an inversion, which with time reversal keeps every level twofold, so no band's spins are split.", "Coordinates of k are in the reciprocal axes of the conventional cell.", "The remaining notes are on the crystal's structure and ground state.", "With spin–orbit coupling a gap in r²SCAN is usually too narrow, so it needn't be nearer the real one than the gap without."], "values": {"r²SCAN_gap_without_the_coupling_eV": 4.26, "r²SCAN_gap_with_the_coupling_eV": 3.43, "valence_top_at": "near k = (0, 0.83, 0)", "conduction_bottom_at": "zone-boundary point k = (0, 1, 0)", "valence_spin_splitting_meV": 0, "valence_spin_splitting_coefficient_α_eV_Å": 0, "conduction_spin_splitting_meV": 0, "conduction_spin_splitting_coefficient_α_eV_Å": 0}, "structure": {"cell": {"a": 9.013, "b": 9.709, "c": 7.256, "beta": 113.35}, "sites": [["Tl", "4e", 0, 0.1174, 0.25], ["Bi", "4e", 0, 0.595, 0.25], ["C", "8f", 0.2262, 0.3869, 0.265], ["O", "8f", 0.0807, 0.3927, 0.1191], ["O", "8f", 0.1786, 0.2107, 0.717], ["O", "8f", 0.2402, 0.0116, 0.6091]], "relaxed_in": "r²SCAN", "starting_structure": "a calculated one from the Alexandria database"}, "ground_state": {"method": "r²SCAN", "program": "dft", "energy_above_hull_meV_per_atom": 5, "magnetic_order": "none"}, "notes_on_the_results": {"notes": ["Without the coupling, neither edge is a threefold level that lies clear of the other bands, so no split-off energy is given.", "The remaining notes are on the crystal's structure and ground state.", "Without spin–orbit coupling, a wide gap in r²SCAN of an oxide of Bi is typically within about 10% of the measured edge of absorption."]}, "run_times": {"this_property": ["r²SCAN+SOC single point with band energies (20 atoms, 36 k-points, with a search for the band edges over many further k-points): 28 s on 16 vCPUs (Intel Xeon)."]}}